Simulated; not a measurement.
{"step": "Ru(OH)F4* → RuOF4* + H*", "face": "Ru(0001)", "about": "Part of a network of reactions for the thermal atomic layer deposition of Ru on itself. The slab was cut from the crystal at rev-vdW-DF2's lattice (a = 2.711, c = 4.276 Å), and is 6.4 Å thick, with its lowest 50% of atoms held. In rev-vdW-DF2's tests of this slab with Cl, CO and an adatom, a finer k-mesh than the energies' moved an energy of adsorption by up to 0.01 eV (0.5%), a wider cell (where the site was the same) by 0.01 eV (0.6%), and more held layers by 0.07 eV (3.3%), where the percentages are of those energies' mean size.", "method": "Plane-wave PAW DFT in our DFT code. rev-vdW-DF2 made the structures and vibrations, from starts that learned potentials proposed, and r²SCAN+rVV10, optB88-vdW and RPBE are single points on those structures. optB88-vdW is close kin to rev-vdW-DF2, so their agreement shows little, and RPBE has no dispersion, so it binds large fragments too weakly. A star marks what is adsorbed. Each fragment is alone in its cell on a clean face, where a film that grows is crowded and rough. Energies are electronic, with no zero-point energy unless they say so. The slab is Ru64, with its lowest 32 atoms held, in a cell of 1.02 nm² by 22.5 Å, with a dipole correction. Its k-mesh is 2×2 shifted for structures and 3×3 shifted for energies, which are extrapolated from a Gaussian smearing of 0.2 eV. Each energy had a search for lower electronic states. rev-vdW-DF2's also tested for a magnet, and the other methods have spin only where it found one. Wavenumbers are with the slab held still, so by the reduced mass the stretch of a bond to one of its atoms is too low, by up to about half where that atom is much the lighter. Reactants and products are each at their lowest found, and apart, from runs that aren't among those timed here. For a metal complex that any cycle doses, a whole silane, H2, O2, O3 and N2O, that is only among the forms in which it lands from the gas. Atoms count as bonded within 1.22 times the sum of their covalent radii plus 0.1 Å, and hollows of different stacking aren't told apart.", "search": "The learned potential PET-MAD began 18 scans and 40 guesses with the bonds half made, and refined the lowest, which it also tried at 24 other places. Another learned potential climbed from 32 copies of the lowest tops. DFT tried 3 of the lowest paths, and a lower one may exist. Moves between sites and conformers are taken to be faster than the step. One calculator jumped between all these structures, which is the likely cause of any warning on its trajectory's energy.", "known_errors": ["Against 15 barriers of small molecules on Ru, Rh, Ir and NiAl, derived from measurements (three are those of functionals that match molecular beams, one of them RPBE), the mean absolute error was 0.41 eV (46% of the mean size) in rev-vdW-DF2, 0.50 (55%) in r²SCAN+rVV10, 0.35 (39%) in optB88-vdW and 0.16 (18%) in RPBE. On average rev-vdW-DF2 put the 7 from the gas 0.56 eV (77%) too low, the 5 splittings on the surface 0.29 eV (31%) too low and the 3 recombinations 0.28 eV (22%) too high. In rev-vdW-DF2, 29 differences between them of over 0.2 eV (0.87 on average) were 58% off, and 86% had the right sign. So rev-vdW-DF2 missed our pass mark (0.2 eV and 25%, with differences under 50% off and 85% right in sign). RPBE met it. Trends between faces are barely tested. No measured case had a halogen, a precursor or a large ligand, or was on Mo or a silicide.", "In all 26 whole reactions that were checked against tabulated enthalpies (of metal halides, carbonyls and RuO₄), all four methods put the way from the gaseous precursor to the film too far uphill, by a mean 1.6 to 1.9 eV a molecule (47% to 57% of the mean size). Their spread doesn't show this error, and how it's shared among the steps is unknown.", "A random 162 steps were searched again on PET-MAD alone, about three times as hard and from another seed. In rev-vdW-DF2 its top was over 0.1 eV lower (about 14% of a typical barrier) in 24, and that much higher in 11. Only 10 of the lower ones were converged saddles that lead to the products, and those were at most 0.5 eV lower.", "As a test of the program alone, VASP made r²SCAN+rVV10 single points on the same structures for 1099 steps of smaller fragments without spin. Its barriers differed from our DFT code's by a mean 0.004 eV (0.6% of their mean size), and by at most 0.03."], "outcome": "The top is a saddle that was converged on DFT's forces, with a negative curvature along its mode. DFT relaxations from its two sides gave the structures before and after it. Those could stop at 0.05 eV/Å, so either may be a shelf and no true minimum.", "top_above_the_reactants_eV": {"rev-vdW-DF2": 0.91, "r²SCAN+rVV10": 1.08, "optB88-vdW": 0.97, "RPBE": 0.98, "range": "0.17 eV, 17% of their mean size (0.17 eV without RPBE)"}, "reaction_energy_eV": {"rev-vdW-DF2": -0.16, "r²SCAN+rVV10": -0.13, "optB88-vdW": -0.11, "RPBE": -0.04, "range": "0.12 eV, 109% of their mean size (0.05 eV without RPBE)", "signs": "agree"}, "rates": {"about": "By transition-state theory, at kT/h over the highest in free energy of the top and the two sides, with no tunnelling, diffusion or count of equivalent paths. Where two fragments meet, a constant is per site, and is to be multiplied by both coverages. The adsorbate's atoms vibrate harmonically on a rigid slab, with imaginary modes and those under 50 cm⁻¹ raised to that, which understates the entropy of what is loosely bound.", "°C": [200, 300, 400], "forward": {"rev-vdW-DF2_zero_point_change_to_the_top_eV": -0.21, "rev-vdW-DF2_prefactor_over_the_top_at_300_°C_per_s": "7.5e+12", "log10_rate_constant_per_s": {"rev-vdW-DF2": [5.4, 6.8, 7.7], "r²SCAN+rVV10": [3.6, 5.3, 6.5], "optB88-vdW": [4.8, 6.2, 7.3], "RPBE": [4.6, 6.1, 7.2], "range": [1.8, 1.5, 1.2], "range_without_RPBE": [1.8, 1.5, 1.2]}}, "backward": {"rev-vdW-DF2_zero_point_change_to_the_top_eV": -0.07, "rev-vdW-DF2_prefactor_over_the_top_at_300_°C_per_s": "1.8e+13", "log10_rate_constant_per_s": {"rev-vdW-DF2": [2.6, 4.5, 5.9], "r²SCAN+rVV10": [1.0, 3.2, 4.8], "optB88-vdW": [2.5, 4.4, 5.8], "RPBE": [3.0, 4.9, 6.2], "range": [2.0, 1.7, 1.4], "range_without_RPBE": [1.6, 1.3, 1.1]}}}, "in_rev-vdW-DF2": {"apart": {"Ru(OH)F4*": "Ru to 3 Ru; F to 1 Ru (×3); O to 1 Ru", "RuOF4*": "Ru to 3 Ru; F to 1 Ru (×3); O to 2 Ru", "H*": "H to 3 Ru"}, "along_the_path": {"before": {"eV_against_the_top_on_the_structures_mesh": -0.88, "parting_O6–H7_Å": 0.98, "bonded": "Ru to 3 Ru; F to 1 Ru (×3); O to 1 Ru"}, "top": {"eV_against_the_top_on_the_structures_mesh": 0.0, "parting_O6–H7_Å": 1.44, "bonded": "Ru to 3 Ru; F to 1 Ru (×3); O to 1 Ru; H to 1 Ru"}, "after": {"eV_against_the_top_on_the_structures_mesh": -0.8, "parting_O6–H7_Å": 2.86, "bonded": "Ru to 3 Ru; F to 1 Ru (×3); O to 1 Ru; H to 3 Ru"}}, "at_the_top": {"bonds_to_the_slab_Å": {"Ru1–Ru(s)": [2.54, 2.54, 2.92], "F2–Ru(s)": [2.11], "F3–Ru(s)": [2.11], "F4–Ru(s)": [2.1], "O6–Ru(s)": [2.0], "H7–Ru(s)": [1.84]}, "own_bonds_Å": {"Ru1–F2": 2.07, "Ru1–F3": 2.01, "Ru1–F4": 2.09, "Ru1–F5": 1.89, "Ru1–O6": 1.91}, "bader_charge_e": -1.53, "bader_charges_e": {"Ru1": 1.47, "F2": -0.61, "F3": -0.59, "F4": -0.61, "F5": -0.52, "O6": -0.76, "H7": 0.09}, "work_function_eV": {"clean": 5.3, "with_it": 6.49}, "d_band_centre_of_the_bonded_atoms_when_clean_eV": -1.46, "largest_move_of_a_slab_atom_Å": 0.12, "wavenumbers_cm-1": "1137i 57 76 102 134 150 159 182 223 264 284 326 357 379 411 435 461 495 597 623 922", "structure_Å": "Ru1 0.00 0.00 2.09; F2 0.03 -2.07 2.06; F3 0.01 2.00 2.17; F4 2.09 -0.08 2.06; F5 0.07 -0.17 3.98; O6 -1.90 -0.11 1.94; H7 -2.79 0.89 1.40; Ru(s) -1.42 -0.35 0.01; Ru(s) 1.49 -0.32 0.06; Ru(s) 0.03 2.10 0.06; Ru(s) 0.02 -2.63 0.03; Ru(s) -2.73 2.10 0.02"}}, "run_times": ["a search for a fragment's poses with the learned potential PET-MAD (71 atoms): 399 s on 16 vCPUs (AMD EPYC).", "a search for a step's saddles with the learned potential PET-MAD (71 atoms): 902 s on 16 vCPUs (AMD EPYC).", "rev-vdW-DF2 search for a saddle and its ends in our DFT code, with the learned potential PET-MAD choosing the steps (71 atoms): 1,038 s on 16 vCPUs (AMD EPYC).", "rev-vdW-DF2 relaxation of a slab in our DFT code (64 atoms): 29 s on 16 vCPUs (AMD EPYC).", "rev-vdW-DF2 single point on a slab in our DFT code, with a search for lower electronic states, 3 runs (64 to 71 atoms): 16 to 374 s each on 16 vCPUs (AMD EPYC).", "r²SCAN+rVV10 single point on a slab in our DFT code, with a search for lower electronic states, 2 runs (64 to 71 atoms): 130 to 241 s each on 16 vCPUs (AMD EPYC).", "optB88-vdW single point on a slab in our DFT code, with a search for lower electronic states, 2 runs (64 to 71 atoms): 32 to 84 s each on 16 vCPUs (AMD EPYC).", "RPBE single point on a slab in our DFT code, with a search for lower electronic states, 2 runs (64 to 71 atoms): 24 to 49 s each on 16 vCPUs (AMD EPYC).", "searches for saddles and their ends with a learned potential, and not DFT (71 atoms): 13 s on one shared H100.", "rev-vdW-DF2 force constants of an adsorbate by finite differences in our DFT code, 2 runs (71 atoms): 274 to 409 s each on 16 vCPUs (AMD EPYC)."]}